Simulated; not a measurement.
{"property": "hyperfine couplings of a paramagnetic defect, as ESR and ENDOR would see them", "host": "silicon", "formula": "Si", "defect": "B on a site of Si next to an interstitial Si", "symbol": "B_Si–Si_i", "charge": 0, "spin_S": "1/2", "method": "Every coupling is calculated by DFT, and not measured, in the plane-wave PAW program VASP 6.6.1 (a patched build), with the tensors as in Szász, Hornos, Marsman and Gali (Phys. Rev. B 88, 075202). Each is under its method's name: the screened hybrid HSE06; DD-PBE0, an unscreened hybrid with a share of 1/ε∞ = 0.089 of exact exchange (with ε∞ from HSE06 in our DFT code); the meta-GGA r²SCAN; or the GGA PBEsol. With less exact exchange a trapped carrier tends to spread further. The cell has 216 sites, on r²SCAN's lattice from our DFT code, with the Γ point alone, a cutoff of 400 eV and the PAW files B and Si_GW. The starting structure and the spin came from an earlier search over sites, shapes and spins, in r²SCAN and HSE06 in our DFT code. HSE06 relaxed it at that spin, aiming at forces under 0.05 eV/Å. Each method was then made self-consistent at that one structure and spin, from HSE06's orbitals. To show the one k-point's error, which is probably smaller in the hybrids, PBEsol was also run on a 2×2×2 Monkhorst–Pack mesh. The contact term includes VASP's perturbative term for the core's polarisation at B, which VASP finds with a GGA's potential in every method. It leaves out the frozen core's polarisation at Si. The calculation is scalar-relativistic, with no spin–orbit coupling, and so has no g shift and no orbital term. It has no vibrations either. Nuclear spins, moments and abundances are from EasySpin's table, after Stone (IAEA INDC(NDS)-0658 and 0650).", "lab_check": "For nuclei other than transition-metal guests' own, the method passed its check against 73 measured couplings of 45 centres: HSE06's median error in a coupling's size was 7%, with 65 within 30%. DD-PBE0's was 7%, r²SCAN's 10% and PBEsol's 19%. HSE06's median error in 16 measured quadrupole couplings' sizes was 8%, and 58 of 71 centres had the point group of their source's model. Signs weren't checked, and many of the measured values were read from abstracts or from others' tables. Another 8 measured centres have no finished calculation.", "known_error": "In tests in HSE06 on a few centres, the largest coupling of the atom with the most spin changed by up to 7% in a cell twice as large (5 centres, in SiC, AlN, Si₃N₄ and HfO₂), by up to 3% with a higher cutoff and finer grids (9 centres), and by under 1% when relaxed further (10). In the first two of those tests, weaker couplings changed by up to 11% and 6%. All of those were at the Γ point. For five more centres in smaller cells of InGaZnO₄, In₂O₃ and ZnO, three of them at a mean-value point, the higher cutoff and finer grids changed none by over 4%. In narrower gaps the spin reaches further, and the errors are larger: for Se⁺ in Si, in PBEsol, 512 sites on a mesh changed the nearest Si's coupling by about 20%, and a weaker one by over a factor of two. Each PAW file was tested on a few small radicals or free ions, against all-electron X2C in PySCF in the same functional, with the coupling's operator by our own code. Each isotope below has VASP's error in a for the worst test with s-like spin, and for the worst with pure p or d spin, whose a comes from polarisation alone, where there was such a test. Those errors are percentages of the all-electron HSE06 value, and a positive one lies on the side away from zero. With p or d spin, much of r²SCAN's and PBEsol's difference from HSE06 in a is this error in the core's treatment, so b and the atoms' spins compare the functionals more fairly. The field gradients weren't tested in that way. Quadrupole couplings of B, Zn, Ga, Ge and In may be somewhat off. Searching 61 defects again, with three times the random moves, found a lower state at 7 of their 183 stable charges (4%).", "definitions": "Couplings are for H = S·A·I, with the state's whole spin S, and include the sign of the isotope's magnetic moment. The isotropic part a is the contact term. The axial part b is half of the dipolar principal value of largest size, so an axial tensor has a + 2b along its axis and a − b across it. At g = 2, 28.0 MHz splits a line by 1 mT. Vzz is the electric field gradient's principal value of largest size, and η is |Vxx − Vyy|/|Vzz|. In the methods other than HSE06, b and Vzz are from the principal values whose axes lie nearest to HSE06's. An atom's spin is the net spin, in electrons, of all the space that is nearer to it than to any other atom, so a vacancy's is shared among its neighbours. The parts by angular momentum are those within its PAW sphere, which misses much of a diffuse orbital and can take in some of a neighbour's. Places are in Å from the defect's middle. They and the axes are in the Cartesian frame of the primitive cell below. A small v is a vacancy.", "notes": ["In the search this charge was never the lowest, at any Fermi level in the gap, so it would be seen only out of equilibrium, as after light or irradiation."], "structure_in_HSE06": {"in_words": "One Si lies between the sites, with 1 B at 1.98 Å and 6 Si at 2.36 to 2.75 Å. One B lies 0.59 Å from a 4-fold site of Si, with 4 Si at 1.98 to 2.14 Å. Those two atoms are 1.98 Å apart.", "atoms_as_element_x_y_z_spin": ["Si 0.21 -0.67 -0.69 0.05", "B -0.21 0.67 0.69 0.36", "Si -1.71 1.64 1.64 0.01", "Si 0.82 -0.85 1.75 0.03", "Si 0.81 1.75 -0.85 0.03", "Si -2.02 -1.22 -1.25 0.14", "Si 2.12 0.31 -2.32 0.00", "Si 2.13 -2.32 0.32 0.00", "Si -0.57 -2.54 -2.55 0.03", "Si 0.83 -1.06 -3.77 0.00", "Si 0.83 -3.76 -1.06 0.00"]}, "spin_on_all_atoms_by_element": {"HSE06": {"B": 0.36, "Si": 0.64}, "DD-PBE0": {"B": 0.32, "Si": 0.68}, "r²SCAN": {"B": 0.36, "Si": 0.64}, "PBEsol": {"B": 0.26, "Si": 0.74}, "PBEsol on the mesh": {"B": 0.28, "Si": 0.72}}, "isotopes": {"¹¹B": {"I": "3/2", "γ/2π_MHz/T": 13.663, "Q_barn": 0.04059, "natural_abundance_percent": 80.1, "tests_on_radicals": {"with s-like spin": {"all_electron_a_in_HSE06_MHz": 375, "VASP's_error_percent": {"HSE06": 1, "r²SCAN": 2, "PBEsol": 4}}, "with pure p spin": {"all_electron_a_in_HSE06_MHz": -22.0, "VASP's_error_percent": {"HSE06": 99, "r²SCAN": -81, "PBEsol": 5}}, "VASP's_error_in_b_in_HSE06_percent": 2}}, "²⁹Si": {"I": "1/2", "γ/2π_MHz/T": -8.465, "natural_abundance_percent": 4.6832, "tests_on_radicals": {"with s-like spin": {"all_electron_a_in_HSE06_MHz": -416, "VASP's_error_percent": {"HSE06": 1, "r²SCAN": -5, "PBEsol": 2}}, "with pure p spin": {"all_electron_a_in_HSE06_MHz": -145, "VASP's_error_percent": {"HSE06": 3, "r²SCAN": -15, "PBEsol": 8}}, "VASP's_error_in_b_in_HSE06_percent": -1}}}, "about_the_shells": "No symmetry was imposed on the runs. The approximate point group has those of the crystal's operations that keep the nearby atoms within 0.07 Å (0.2 Å in a flexible network, if its bonds match), and the main spins and their couplings within 15%, in HSE06 or on a mesh if one was run. Spins and tensors are averaged over it, since the supercell and its k-point often have less symmetry than the defect. Where they split like nuclei by more than that, the group found is too low. A shell is the nuclei of one element that lie about as far from the defect's middle and whose principal values match within about 5% of the largest, by symmetry or by chance. Its values are their mean, and its place, neighbours and axis are those of one of them. Only the defect's own atoms, those with the most spin and the most strongly coupled are given, and none that lies nearly as close to the defect's image in the next cell. The values are for one frozen structure, whose spin can be gathered on fewer atoms than ESR finds. A real centre that hops or tunnels between like distortions shows their average, and one on another of the host's sites may differ.", "approximate_point_group": "Cs", "shells": [{"nucleus": "¹¹B", "count": 1, "role": "the defect's own and the one with the most spin in HSE06", "place_Å": "-0.21 0.67 0.69", "neighbours": "4 Si at 1.98 to 2.14 Å", "spin_on_each_atom": {"HSE06": 0.36, "DD-PBE0": 0.321, "r²SCAN": 0.358, "PBEsol": 0.262, "PBEsol on the mesh": 0.28}, "spin_in_its_sphere_in_HSE06": {"s": 0.015, "p": 0.176}, "isotropic_a_MHz": {"HSE06": 35.5, "DD-PBE0": 29.6, "r²SCAN": 67.4, "PBEsol": 24.5, "PBEsol on the mesh": 25.7}, "core's_part_of_a_in_HSE06_MHz": -30.7, "axial_b_MHz": {"HSE06": 21.2, "DD-PBE0": 19.2, "r²SCAN": 22.2, "PBEsol": 15.2, "PBEsol on the mesh": 16.4}, "principal_values_in_HSE06_MHz": [78.0, 14.3, 14.2], "axis_of_b_in_HSE06": "0.69 0.51 0.51", "quadrupole_coupling_eQVzz/h_MHz": {"HSE06": -1.26, "DD-PBE0": -1.23, "r²SCAN": -1.22, "PBEsol": -1.23, "PBEsol on the mesh": -1.18}, "η_in_HSE06": 0.4}, {"nucleus": "²⁹Si", "count": 1, "role": "the defect's own", "place_Å": "0.21 -0.67 -0.69", "from_the_nearest_atom_with_the_most_spin_Å": 1.98, "neighbours": "1 B at 1.98 Å and 3 Si at 2.36 to 2.53 Å", "spin_on_each_atom": {"HSE06": 0.049, "DD-PBE0": 0.046, "r²SCAN": 0.04, "PBEsol": 0.04, "PBEsol on the mesh": 0.052}, "spin_in_its_sphere_in_HSE06": {"s": 0.004, "p": 0.023, "d": 0.009}, "isotropic_a_MHz": {"PBEsol": -22.0, "PBEsol on the mesh": -30.2}, "axial_b_MHz": {"HSE06": -11.8, "DD-PBE0": -10.2, "r²SCAN": -10.8, "PBEsol": -7.64, "PBEsol on the mesh": -9.21}, "principal_values_in_HSE06_MHz": [-52.6, -18.4, -15.8], "axis_of_b_in_HSE06": "0.29 0.68 0.68"}, {"nucleus": "²⁹Si", "count": 1, "place_Å": "-2.02 -1.22 -1.25", "from_the_nearest_atom_with_the_most_spin_Å": 3.25, "neighbours": "4 Si at 2.33 to 2.36 Å", "spin_on_each_atom": {"HSE06": 0.143, "DD-PBE0": 0.134, "r²SCAN": 0.138, "PBEsol": 0.113, "PBEsol on the mesh": 0.125}, "spin_in_its_sphere_in_HSE06": {"s": 0.009, "p": 0.055, "d": 0.001}, "isotropic_a_MHz": {"HSE06": -77.8, "DD-PBE0": -68.2, "r²SCAN": -84.7, "PBEsol": -60.1, "PBEsol on the mesh": -59.2}, "axial_b_MHz": {"HSE06": -17.7, "DD-PBE0": -16.6, "r²SCAN": -17.0, "PBEsol": -13.5, "PBEsol on the mesh": -15.6}, "principal_values_in_HSE06_MHz": [-113, -60.6, -59.7], "axis_of_b_in_HSE06": "0.54 0.59 0.59"}, {"nucleus": "²⁹Si", "count": 2, "place_Å": "2.27 3.10 0.39", "from_the_nearest_atom_with_the_most_spin_Å": 3.48, "neighbours": "4 Si at 2.34 to 2.35 Å", "spin_on_each_atom": {"HSE06": 0.034, "DD-PBE0": 0.032, "r²SCAN": 0.031, "PBEsol": 0.03, "PBEsol on the mesh": 0.03}, "spin_in_its_sphere_in_HSE06": {"s": 0.003, "p": 0.008, "d": 0.002}, "isotropic_a_MHz": {"HSE06": -27.3, "DD-PBE0": -23.9, "r²SCAN": -26.6, "PBEsol": -19.5, "PBEsol on the mesh": -17.5}, "axial_b_MHz": {"HSE06": -3.31, "DD-PBE0": -3.0, "r²SCAN": -3.11, "PBEsol": -2.55, "PBEsol on the mesh": -2.56}, "principal_values_in_HSE06_MHz": [-34.0, -24.7, -23.3], "axis_of_b_in_HSE06": "0.60 0.48 0.64"}, {"nucleus": "²⁹Si", "count": 2, "place_Å": "3.59 4.42 -1.03", "from_the_nearest_atom_with_the_most_spin_Å": 5.61, "neighbours": "4 Si at 2.35 to 2.36 Å", "spin_on_each_atom": {"HSE06": 0.021, "DD-PBE0": 0.021, "r²SCAN": 0.021, "PBEsol": 0.02, "PBEsol on the mesh": 0.02}, "spin_in_its_sphere_in_HSE06": {"s": 0.003, "p": 0.006}, "isotropic_a_MHz": {"HSE06": -22.9, "DD-PBE0": -23.2, "r²SCAN": -24.2, "PBEsol": -23.8, "PBEsol on the mesh": -21.9}, "axial_b_MHz": {"HSE06": -2.27, "DD-PBE0": -2.2, "r²SCAN": -2.33, "PBEsol": -2.07, "PBEsol on the mesh": -2.11}, "principal_values_in_HSE06_MHz": [-27.4, -20.9, -20.3], "axis_of_b_in_HSE06": "-0.55 -0.58 0.60"}, {"nucleus": "²⁹Si", "count": 1, "place_Å": "-1.71 1.64 1.64", "from_the_nearest_atom_with_the_most_spin_Å": 2.02, "neighbours": "1 B at 2.02 Å and 3 Si at 2.35 to 2.38 Å", "spin_on_each_atom": {"HSE06": 0.012, "DD-PBE0": 0.014, "r²SCAN": 0.008, "PBEsol": 0.015, "PBEsol on the mesh": 0.016}, "spin_in_its_sphere_in_HSE06": {"s": 0.002, "p": -0.004, "d": 0.005}, "isotropic_a_MHz": {"HSE06": -20.7, "DD-PBE0": -23.4, "r²SCAN": -18.5, "PBEsol": -22.8}, "axial_b_MHz": {"HSE06": -0.88, "DD-PBE0": -0.71, "r²SCAN": -0.66, "PBEsol": -0.44, "PBEsol on the mesh": -0.43}, "principal_values_in_HSE06_MHz": [-22.5, -20.1, -19.5], "axis_of_b_in_HSE06": "-0.20 0.69 0.69"}, {"nucleus": "²⁹Si", "count": 1, "place_Å": "-1.92 -3.88 -3.88", "from_the_nearest_atom_with_the_most_spin_Å": 6.67, "neighbours": "4 Si at 2.32 to 2.35 Å", "spin_on_each_atom": {"HSE06": 0.021, "DD-PBE0": 0.021, "r²SCAN": 0.02, "PBEsol": 0.018, "PBEsol on the mesh": 0.021}, "spin_in_its_sphere_in_HSE06": {"s": 0.002, "p": 0.004, "d": 0.002}, "isotropic_a_MHz": {"HSE06": -16.9, "DD-PBE0": -16.1, "r²SCAN": -18.1, "PBEsol": -14.7, "PBEsol on the mesh": -11.1}, "axial_b_MHz": {"HSE06": -1.91, "DD-PBE0": -1.76, "r²SCAN": -1.86, "PBEsol": -1.29, "PBEsol on the mesh": -1.83}, "principal_values_in_HSE06_MHz": [-20.7, -15.5, -14.5], "axis_of_b_in_HSE06": "0.66 0.53 0.53"}, {"nucleus": "²⁹Si", "count": 1, "caution": "Some of these results are doubtful; see the notes after them.", "place_Å": "-0.57 -2.54 -2.55", "from_the_nearest_atom_with_the_most_spin_Å": 4.58, "neighbours": "4 Si at 2.32 to 2.38 Å", "spin_on_each_atom": {"HSE06": 0.034, "DD-PBE0": 0.035, "r²SCAN": 0.031, "PBEsol": 0.034, "PBEsol on the mesh": 0.038}, "spin_in_its_sphere_in_HSE06": {"p": 0.007, "d": 0.003}, "isotropic_a_MHz": {"HSE06": -3.52, "DD-PBE0": -2.67, "r²SCAN": -5.08, "PBEsol": -2.09, "PBEsol on the mesh": -5.41}, "axial_b_MHz": {"HSE06": -2.86, "DD-PBE0": -3.02, "r²SCAN": -2.68, "PBEsol": -2.91, "PBEsol on the mesh": -3.36}, "principal_values_in_HSE06_MHz": [-9.23, -1.15, -0.17], "axis_of_b_in_HSE06": "0.61 -0.56 -0.56", "notes_on_the_results": {"caution": ["Between the one k-point and the mesh, PBEsol differs by over a third in this shell's largest hyperfine coupling, so every method is rough there."]}}], "agreement_between_methods": {"about": "Each is against HSE06. The overlap is 1 − Σ|s − s′|/Σ(|s| + |s′|) over all atoms, and is 1 where their spins are the same. The counts and the mean are over the shells above that have a principal value of 5 MHz or more in HSE06, and the mean is of the changes' sizes, in the principal value whose axis lies nearest to that of HSE06's largest.", "DD-PBE0": {"overlap_of_the_atoms'_spins": 0.95, "shells_with_the_same_sign_of_a": "8 of 8", "same_strongest_shell": true, "mean_change_in_the_largest_principal_value_percent": 9}, "r²SCAN": {"overlap_of_the_atoms'_spins": 0.96, "shells_with_the_same_sign_of_a": "8 of 8", "same_strongest_shell": true, "mean_change_in_the_largest_principal_value_percent": 11}, "PBEsol": {"overlap_of_the_atoms'_spins": 0.85, "shells_with_the_same_sign_of_a": "8 of 8", "same_strongest_shell": true, "mean_change_in_the_largest_principal_value_percent": 18}}, "host_crystal": {"space_group": "Fd-3m", "primitive_cell_Å": ["0.0000 2.7221 -2.7221", "-2.7221 -2.7221 0.0000", "0.0000 2.7221 2.7221"], "supercell_matrix": [[-3, -6, -3], [-3, 0, 3], [-3, 0, -3]], "nearest_image_Å": 16.3}, "run_times": ["a rough start in PBEsol or PBEsol+U, an HSE06 relaxation, and the couplings in HSE06 and then in the three other methods, and in PBEsol on a mesh, in VASP (217 atoms): 5,554 s on 32 vCPUs (Intel Xeon)."]}